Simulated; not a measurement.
{"formula": "Y6CO5", "space_group": "C2/m", "property": "Bader charges", "method": {"name": "r²SCAN, with Bader's analysis of the density", "program": "our DFT code", "known_error": "In our tests on over 100 crystals, our DFT code's and VASP's mean charges of an element differed by 0.01 e in the median, and by about 0.3 e at most, in perchlorates, where our DFT code's match a calculation with all the electrons."}, "notes": ["A Bader charge is not an oxidation state: in a salt it's usually smaller, and in an alloy it also counts how the atoms share the space.", "Our own script averages the atoms' charges, and gives any maximum of the density on a bond between two like atoms of a non-metal or metalloid to those atoms.", "Electrons between the atoms, as in an electride, count as an atom's unless the density has a maximum there."], "structure": {"cell": {"a": 5.931, "b": 10.283, "c": 5.945, "beta": 109.42}, "sites": [["Y", "4i", 0.2473, 0, 0.7542], ["Y", "8j", 0.2464, 0.1643, 0.2463], ["C", "2a", 0, 0, 0], ["O", "2d", 0, 0.5, 0.5], ["O", "4g", 0, 0.333, 0], ["O", "4h", 0, 0.1641, 0.5]], "relaxed_in": "r²SCAN", "starting_structure": "a calculated one from the Alexandria database"}, "values": {"mean_charges_e": {"Y": 1.74, "C": -2.46, "O": -1.59}, "mean_basin_volumes_Å3": {"Y": 14.0, "C": 18.2, "O": 13.7}}, "ground_state": {"method": "r²SCAN", "program": "our DFT code", "energy_above_hull_meV_per_atom": 83, "magnetic_order": "none"}, "run_times": {"this_property": ["Our DFT code, r²SCAN single point with Bader charges (12 atoms, 525 k-points): 11 s on 16 vCPUs (AMD EPYC)."]}}